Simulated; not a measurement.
{"formula": "Ti3Zn", "space_group": "Pmmn", "property": "optical response and colour of a metal", "method": {"name": "r²SCAN", "program": "dft", "known_error": "In our tests on 21 metals, its reflectance near 633 nm missed the measured one by 4 percentage points in the median, but by 19 to 28 in copper, TiN and AuAl₂, and in an earlier test by 38 in VN."}, "notes": ["The spectrum is that of independent particles, without local fields or spin–orbit coupling. The free electrons' damping isn't calculated, but taken as 0.1 eV. The transitions between bands are smeared by 0.1 eV, and their lifetimes, which would smooth peaks and dips, are left out.", "A reflectance is a flat surface's at normal incidence, and the colour is that of its mirror reflection in daylight. They and ε are means over polarisations. The film is free-standing and has that mean ε, and the sunlight is AM1.5G. The sphere is far smaller than the wavelength, and a value for a range is a mean over photon energy.", "These are the figures of the magnetic order that is given, and can change much with that order. The plasma energy and colour can be far off if the moments are false.", "The lowest plasmon is taken as the first energy at which ε₁ rises through zero with an ε₂ under 2, or under 5 if that zero is sharp. The strongest peak of energy loss can lie far higher. Over 8 eV ε₁ often grazes zero, so the plasmon can be many eV wide, and another zero could have counted. Its energy hasn't been tested against measurement."], "caution": "The crystal's structure or ground state is in some doubt; see the notes after the results.", "values": {"unscreened_plasma_energy_of_free_electrons_eV": 2.05, "least_unscreened_plasma_energy_over_polarisations_eV": 1.72, "polarisation_of_plasmon_and_onset": "along a", "lowest_plasmon_eV": 15.49, "interband_onset_eV": null, "reflectance_percent": {"450 nm": 55, "550 nm": 57, "633 nm": 58, "650 nm": 58}, "permittivity_at_633_nm": {"ε1": -0.78, "ε2": 25}, "interband_ε2": {"0.5 eV": 70, "0.75 eV": 48, "1 eV": 44, "1.25 eV": 39, "1.5 eV": 30, "2 eV": 25, "3 eV": 15, "5 eV": 5.7}, "plasmonic_quality_−ε1/ε2_at_633_nm": 0.03, "colour_CIELAB": {"L*": 80, "a*": 0, "b*": 2, "C*": 2}, "sunlight_absorbed_by_an_opaque_piece_percent": 41, "daylight_through_a_10_nm_film_percent": 19, "width_of_hyperbolic_range_eV": 0.0, "absorption_of_a_small_sphere_in_water_um2_per_um3": {"400 to 700 nm": 14, "700 to 1350 nm": 4.2}, "mean_interband_ε2_from_800_to_2500_nm": 44}, "structure": {"origin_choice": 2, "cell": {"a": 4.67, "b": 5.528, "c": 5.022}, "sites": [["Ti", "2a", 0.25, 0.25, 0.1364], ["Ti", "4e", 0.25, 0.0029, 0.6517], ["Zn", "2b", 0.25, 0.75, 0.1617]], "relaxed_in": "r²SCAN", "starting_structure": "a calculated one from the Open Quantum Materials Database"}, "ground_state": {"method": "r²SCAN", "program": "dft", "energy_above_hull_meV_per_atom": 34, "magnetic_order": "antiferromagnetic"}, "notes_on_the_results": {"notes": ["The free electrons' plasma energy is 2.05 eV (2.3 along a, 2.0 along b and 1.7 along c). The plasmon is given for light polarised along a, where the crystal conducts best. That polarisation's ε₁ first rises through zero at 0.63 eV, but with an ε₂ of 48 that is too damped to count as a plasmon. The lowest zero that is sharp, or has little loss, is the plasmon at 15.49 eV.", "For light polarised along a, the ε₂ of the transitions between bands is already over 1 at 0.3 eV, the lowest energy that is looked at, so no onset is given. A clear window, in which it stays under 1 just above the plasmon, is looked for only where the plasmon lies under 5 eV.", "At 633 nm, by axis, ε is −1.2 + 22i along a, 4.9 + 26i along b and −6.1 + 28i along c. Depending on the polarisation, it reflects 56% along a, 55% along b and 63% along c, a contrast of 8 points.", "The absorption of a small sphere of it in water has no strong, clear peak between 0.5 and 5 eV, but rises to 84 μm² per μm³ by 5 eV. The sphere's plasmon needs ε₁ near −3.5 and a small ε₂.", "From 1.66 eV to 2.37 eV, ε₁ is negative for one polarisation and positive for another, and that is the widest of several such stretches. But to count as hyperbolic it has to be larger in size than ε₂ in both, and no such range is 0.05 eV wide. Within that stretch it comes nearest at 1.93 eV, where ε is −0.95 + 22i along a, 4.9 + 26i along b and −5.6 + 29i along c.", "The remaining notes are on the crystal's structure and ground state.", "Another structure of this formula, one built by analogy with a form of Ti₃Hg, in space group Pm-3n, lies 24 meV per atom below the crystal.", "DFT often gives a metal weak moments that the real one lacks, so this one's may not be real."]}, "run_times": {"this_property": ["r²SCAN single point with independent-particle optics (8 atoms, 672 k-points, 336-point k-mesh for the optics, 119 bands, k·p interpolation between the k-points, spin-polarised): 2.0 min on 16 vCPUs (Intel Xeon)."]}}